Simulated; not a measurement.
{"formula": "Ba2TaO3N", "space_group": "Cmcm", "property": "surface energy and band edges", "of": {"face": "(0 1 1)", "termination": "Ba2TaO3N, with Ba2TaO3N at 2.06 Å beneath it as cut"}, "method": {"name": "r²SCAN on a slab, with HSE06 for the band edges that are marked so", "program": "dft", "known_error": "In our tests on ten faces, ionisation energies were on average 0.4 eV off in HSE06 and 0.8 in r²SCAN, and up to 1.1 and 1.7 too low (MgO), and seven faces' affinities 0.3 and 0.4 eV off on average, and up to 0.9 and 1.2; the surface energy is untested."}, "notes": ["The cut breaks 18.1 Ba–O (2.79 to 3.06 Å), 3.6 Ba–N (2.87 Å), 1.8 Ta–N (1.98 Å) and 1.8 Ta–O (2.15 Å) bonds per nm², for the two new faces together.", "The slab is bare and stoichiometric. A learned potential (PET-OMat) chose its cut and starting positions, from which r²SCAN relaxed it, with its middle held. A reconstruction may have been missed.", "The values leave out spin–orbit coupling.", "The remaining notes are on the crystal's structure and ground state.", "The gap in r²SCAN is typically 20 to 30% too narrow, by our tests."], "structure": {"cell": {"a": 13.396, "b": 5.854, "c": 5.817}, "sites": [["Ba", "8g", 0.1454, 0.2383, 0.25], ["Ta", "4c", 0, 0.7306, 0.25], ["O", "4a", 0, 0, 0], ["O", "8g", 0.1504, 0.7615, 0.25], ["N", "4b", 0, 0.5, 0]], "relaxed_in": "r²SCAN", "starting_structure": "a calculated one from the Open Quantum Materials Database", "slab": {"atoms": 112, "thickness_A": 16.5, "surface_cell": {"a": 8.25, "b": 13.4, "gamma": 90.0}}}, "values": {"surface_energy_J_per_m2": 1.08, "ionisation_energy_eV": 3.27, "electron_affinity_eV": 1.88, "ionisation_energy_hse06_eV": 3.66, "electron_affinity_hse06_eV": 1.68, "gap_at_face_eV": 1.39, "tensile_surface_stress_averaged_over_directions_N_per_m": 1.7, "outer_atoms_move_out_from_slab_middle_A": {"Ta": -0.19, "Ba": -0.05, "O": {"least": -0.24, "greatest": 0.02}, "N": 0.06}}, "ground_state": {"method": "r²SCAN", "program": "dft", "energy_above_hull_meV_per_atom": 0, "magnetic_order": "none"}, "run_times": {"this_property": ["The learned potential PET-OMat, first guess at the structure, which DFT may not use (14 atoms): 10 s on 4 vCPUs (AMD EPYC).", "The learned potential PET-OMat, screening and relaxations of candidate slabs, 2 runs (at most 128 atoms): 45 s (1 face) and 4.7 min (13 faces) on 16 vCPUs (Intel Xeon).", "r²SCAN relaxation in a fixed cell, 4 runs (cell with vacuum): from 9 s (42 atoms, 9 k-points, 3 steps) to 2.2 min (112 atoms, 4 k-points, 8 steps) on 16 vCPUs, summing to 4.0 min.", "r²SCAN single point, 4 runs: from 11 s (14 atoms, 4×4×4 k-mesh) to 36 s (28 atoms, 16 k-points, cell with vacuum) on 4 vCPUs (Intel Xeon), summing to 78 s.", "r²SCAN single point, 4 runs (cell with vacuum): from 16 s (70 atoms, 2 k-points) to 75 s (112 atoms, 6 k-points) on 16 vCPUs, summing to 2.6 min.", "r²SCAN single point with band energies, 2 runs (cell with vacuum): 44 s (42 atoms, 16 k-points, bands at 28 k-points) and 2.5 min (112 atoms, 6 k-points, bands at 14 k-points) on 16 vCPUs (Intel Xeon).", "r²SCAN single point with band energies, 2 runs (14 atoms, bands at 1 k-point): 10 s (36 k-points) and 15 s (90 k-points) on 4 vCPUs (Intel Xeon).", "HSE06 single point with band energies (14 atoms, 90 k-points, bands at 2 k-points): 25 s on 16 vCPUs (AMD EPYC).", "HSE06 single point, 2 runs (cell with vacuum): 27 s (28 atoms, 9 k-points) and 2.4 min (70 atoms, 2 k-points) on 16 vCPUs (Intel Xeon).", "Together these used 5.1 vCPU-hours.", "These runs were for 2 cuts of its faces together."]}}